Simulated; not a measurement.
{"formula": "C13H14N4O4", "space_group": "P-1", "property": "effective masses", "method": {"name": "r²SCAN+rVV10 without spin–orbit coupling or phonons, as the bare bands' conductivity masses, averaged over each edge's carriers at 300 K", "program": "The DFT code and BoltzTraP2 26.3.1"}, "notes": ["A carrier's mass is the harmonic mean over directions.", "The distance to the next band is the least at one k-point, among the states within 0.1 eV of the edge.", "A density-of-states mass gives the effective density of states at 300 K, and can lie under the conductivity mass where a band isn't parabolic.", "Values are capped at 50 mₑ. A heavier mass is only rough, and the interpolation's noise can make it far too light.", "Coordinates of k are in the reciprocal axes of the conventional cell."], "caution": "The crystal's structure or ground state is in some doubt; see the notes after the results.", "values": {"electron_mass_mₑ": 8.6, "electron_masses_by_direction_mₑ": {"at 10° from the normal to the ac plane": 3.4, "at 10° from a": 18, "normal to the ab plane": "over 50"}, "electron_density_of_states_mass_mₑ": 8.1, "effective_density_of_conduction_states_at_300_K_per_cm3": 5.8e+20, "conduction_bottom_at": "zone-boundary point k = (−0.5, 0.5, 0.5)", "distance_to_the_next_conduction_band_eV": 0.1, "hole_mass_mₑ": 10, "hole_masses_by_direction_mₑ": {"at 10° from [110]": 5.6, "at 14° from [1−10]": 8.9, "normal to the ab plane": "over 50"}, "hole_density_of_states_mass_mₑ": 7.8, "effective_density_of_valence_states_at_300_K_per_cm3": 5.5e+20, "valence_top_at": "zone-boundary point k = (0, 0.5, 0)", "distance_to_the_next_valence_band_eV": 0.25}, "structure": {"cell": {"a": 6.843, "b": 7.24, "c": 12.915, "alpha": 90.9, "beta": 93.1, "gamma": 98.4}, "sites": [["C", "2i", 0.0003, 0.3605, 0.1684], ["C", "2i", 0.0902, 0.9479, 0.2405], ["C", "2i", 0.0872, 0.7345, 0.9203], ["C", "2i", 0.1243, 0.135, 0.4034], ["C", "2i", 0.2181, 0.0524, 0.3262], ["C", "2i", 0.1977, 0.4414, 0.1663], ["C", "2i", 0.2058, 0.3402, 0.9978], ["C", "2i", 0.2375, 0.2388, 0.4819], ["C", "2i", 0.2967, 0.8273, 0.9261], ["C", "2i", 0.3073, 0.5402, 0.2587], ["C", "2i", 0.4243, 0.072, 0.3299], ["C", "2i", 0.4429, 0.2583, 0.4879], ["C", "2i", 0.465, 0.8273, 0.5888], ["H", "2i", 0.0351, 0.8803, 0.5997], ["H", "2i", 0.083, 0.6256, 0.7638], ["H", "2i", 0.0866, 0.8416, 0.0958], ["H", "2i", 0.2072, 0.5686, 0.3177], ["H", "2i", 0.2375, 0.2706, 0.8469], ["H", "2i", 0.3022, 0.9784, 0.919], ["H", "2i", 0.3708, 0.803, 1.0005], ["H", "2i", 0.3053, 0.8123, 0.5849], ["H", "2i", 0.3777, 0.7763, 0.864], ["H", "2i", 0.3928, 0.6711, 0.2362], ["H", "2i", 0.413, 0.4545, 0.2917], ["H", "2i", 0.4429, 0.415, 0.9122], ["H", "2i", 0.4977, 0.0083, 0.2695], ["H", "2i", 0.5273, 0.3388, 0.5507], ["O", "2i", 0.0456, 0.685, 0.4499], ["O", "2i", 0.0878, 0.0994, 0.7494], ["O", "2i", 0.1837, 0.9163, 0.1585], ["O", "2i", 0.2365, 0.4348, 0.6245], ["N", "2i", 0.0159, 0.2542, 0.9949], ["N", "2i", 0.1361, 0.3357, 0.5581], ["N", "2i", 0.2996, 0.4323, 0.0817], ["N", "2i", 0.3069, 0.334, 0.9125]], "relaxed_in": "r²SCAN+rVV10", "starting_structure": "a measured one from the Crystallography Open Database"}, "ground_state": {"method": "r²SCAN+rVV10", "program": "dft", "energy_above_hull_meV_per_atom": 256, "magnetic_order": "none"}, "notes_on_the_results": {"notes": ["Electrons, whose edge lies at the zone-boundary point k = (−0.5, 0.5, 0.5): 3.39 mₑ at 10° from the normal to the ac plane, 18.5 at 10° from a and 780 normal to the ab plane, with a harmonic mean of 8.56. Their density-of-states mass, with all bands and valleys, is 8.09 mₑ. At the edge's own wavevector, the next band lies 0.35 eV higher. Among the states within 0.1 eV of the edge, that vertical distance falls to about 0.10 eV.", "Holes, whose edge lies at the zone-boundary point k = (0, 0.5, 0): 5.64 mₑ at 10° from [110], 8.94 at 14° from [1−10] and 16000 normal to the ab plane, with a harmonic mean of 10.4. Their density-of-states mass, with all bands and valleys, is 7.82 mₑ. At the edge's own wavevector, the next band lies 0.51 eV lower. Among the states within 0.1 eV of the edge, that vertical distance falls to about 0.25 eV.", "The remaining notes are on the crystal's structure and ground state.", "Its volume ends 8% smaller than in the measured structure from which it began. The calculation leaves out thermal and zero-point expansion.", "In our tests on crystals of molecules, so narrow a gap in r²SCAN+rVV10 was typically 25 to 40% narrower than HSE06's, which may itself be too narrow."], "on_the_method": {"known_error": "We have no test on crystals of molecules or on bands as narrow as its electrons' and holes', whose masses depend strongly on the functional, and whose real carriers often hop as small polarons."}}, "run_times": {"this_property": ["r²SCAN+rVV10 single point with band energies, 4 runs (70 atoms, 18 k-points): from 27 s (bands at 50 k-points) to 86 s (bands at 320 k-points) on 16 vCPUs (Intel Xeon), summing to 4.5 min.", "BoltzTraP2, band interpolation and Boltzmann transport (70 atoms, 4 bands, 316 irreducible k-points): 2 s on 4 vCPUs (AMD EPYC).", "Together these used 72 vCPU-minutes."]}}